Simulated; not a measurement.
{"formula": "MoTe2", "space_group": "P-6m2", "property": "quasiparticle band gap", "method": {"name": "G₀W₀ from r²SCAN, without phonons or spin–orbit coupling, but for the values that name the coupling", "program": "our DFT code", "known_error": "In our tests on nine chalcogenides, nitrides and silicides of early transition metals, G₀W₀ from r²SCAN missed the measured gap by 0.15 eV on average, and was usually too wide."}, "notes": ["For the gap with spin–orbit coupling, each band edge is moved as the coupling moves it in r²SCAN.", "Our DFT code gives the quasiparticle levels, and our own scripts extrapolate them in plane waves and k-points and interpolate them onto a denser mesh of k-points.", "Coordinates of k are in the reciprocal axes of the conventional cell."], "structure": {"cell": {"a": 3.54, "c": 22.015}, "sites": [["Mo", "1a", 0, 0, 0], ["Mo", "2h", "1/3", "2/3", 0.3222], ["Te", "2g", 0, 0, 0.2406], ["Te", "2g", 0, 0, 0.4037], ["Te", "2h", "1/3", "2/3", 0.0815]], "relaxed_in": "r²SCAN+rVV10", "starting_structure": "a calculated one from the Alexandria database"}, "values": {"band_gap_eV": 1.17, "gap_type": "indirect", "valence_top_at": "A", "conduction_bottom_at": "near k = (0.2, 0.2, 0)", "least_direct_gap_eV": 1.33, "least_direct_gap_at": "H", "numerical_error_eV": 0.06, "quasiparticle_weight_at_valence_top": 0.73, "quasiparticle_weight_at_conduction_bottom": 0.74, "gap_between_the_same_states_in_r²SCAN_eV": 0.96, "gap_between_the_same_states_with_bare_exchange_eV": 5.1, "band_gap_with_spin_orbit_eV": 1.1, "valence_top_with_spin_orbit_at": "H", "least_direct_gap_with_spin_orbit_eV": 1.23}, "measured": ["Measured on MoTe2 (P63/mmc): band gap 1.0 eV (indirect, bulk).", "Measured on MoTe2 (phase not stated): band gap 1.0 eV (layer-type structure).", "Measured on MoTe2 (2H, P63/mmc): band gap 1.0 eV.", "Measured on MoTe2 (P63/mmc): smallest direct gap 1.06 eV (spectroscopic ellipsometry).", "Measured on MoTe2 (P63/mmc): smallest direct gap 1.06 eV (roughly, as the A exciton's energy, at an unstated temperature, by spectroscopic ellipsometry, on exfoliated multilayer flakes)."], "ground_state": {"method": "r²SCAN+rVV10", "program": "our DFT code", "energy_above_hull_meV_per_atom": 11, "band_gap_eV": 0.94, "band_gap_with_spin_orbit_eV": 0.92, "magnetic_order": "none"}, "repeats": [{"of": "G₀W₀", "report": ["VASP repeated G₀W₀ from r²SCAN on the ground state's structure, with its own PAW files, on 9 k-points. A band edge lies off that mesh, so the two codes are taken to differ there as they do on it. VASP also repeated the runs that extrapolate the basis, up to a cutoff of 165 eV in the screening, on a coarse mesh. The corrections for finer meshes and higher cutoffs are our DFT code's.", "Band gap by G₀W₀: 1.23 eV with VASP's runs in place of those of our DFT code, against 1.17 from our DFT code alone. The least direct gap is 1.40 eV, against 1.33.", "G₀W₀ was repeated only on a coarser k-mesh and with the smaller bases, with no estimate of the repeat's own error. The corrections for finer meshes and for the largest basis are our DFT code's in both results, and are unchecked."]}, {"of": "G₀W₀ with spin–orbit coupling", "report": ["VASP repeated G₀W₀ from r²SCAN on the ground state's structure, with its own PAW files, on 9 k-points. A band edge lies off that mesh, so the two codes are taken to differ there as they do on it. VASP also repeated the runs that extrapolate the basis, up to a cutoff of 165 eV in the screening, on a coarse mesh. The corrections for finer meshes and higher cutoffs are our DFT code's. So is the effect of spin–orbit coupling.", "Band gap in G₀W₀, with spin–orbit coupling: 1.17 eV with VASP's runs in place of those of our DFT code, against 1.10 from our DFT code alone. The least direct gap is 1.30 eV, against 1.23.", "G₀W₀ was repeated only on a coarser k-mesh and with the smaller bases, with no estimate of the repeat's own error. The corrections for finer meshes and for the largest basis are our DFT code's in both results, and are unchecked."]}], "notes_on_the_results": {"notes": ["G₀W₀ starts from r²SCAN without rVV10, whose gap on this structure is 0.96 eV.", "On 96 k-points, with the screening and the empty bands cut off at 100 eV, G₀W₀'s gap is an unconverged 1.11 eV. Extrapolating the mesh, from 36 and 96 points, changes that by +0.01 eV. Extrapolating the basis, by runs with harder PAW files and cutoffs of up to 260 eV on a coarser mesh, and by a remainder that is fitted to higher cutoffs in small cells, changes it by +0.05 eV. An edge lies between the mesh's points, where the correction is interpolated. The numerical error is about ±0.06 eV, mostly from the basis.", "The remaining notes are on the crystal's structure and ground state.", "The crystal lies 11 meV per atom above another structure of this formula, a measured one (COD 9009147) in space group P6_3/mmc."]}, "run_times": {"this_property": ["Our DFT code, G₀W₀@r²SCAN quasiparticle energies with their ground state, 4 runs (9 atoms): from 26 s (9 k-points, 612 bands, 100 eV screening cutoff) to 1.8 min (9 k-points, 1,219 bands, 165 eV screening cutoff) on 4 vCPUs (AMD EPYC), summing to 4.2 min.", "Our DFT code, G₀W₀@r²SCAN quasiparticle energies with their ground state, 2 runs (9 atoms): 2.0 min (96 k-points, 612 bands, 100 eV screening cutoff) and 2.3 min (9 k-points, 2,344 bands, 260 eV screening cutoff) on 16 vCPUs (AMD EPYC).", "Our DFT code, r²SCAN+rVV10 single point with band energies, 2 runs (9 atoms, 162 k-points): 11 s (bands at 1 k-point) and 15 s (bands at 17 k-points) on 4 vCPUs (AMD EPYC).", "Our DFT code, r²SCAN single point, 2 runs (9 atoms): 6 s (49 k-points) and 12 s (242 k-points) on 4 vCPUs (AMD EPYC).", "Our DFT code, r²SCAN single point with band energies, 2 runs (9 atoms, 162 k-points): 14 s (bands at 26 k-points) and 22 s (bands at 75 k-points) on 4 vCPUs (AMD EPYC).", "Our DFT code, r²SCAN+SOC single point with band energies (9 atoms, 128 k-points, with a search for the band edges over many further k-points): 21 s on 16 vCPUs (AMD EPYC).", "Our DFT code, r²SCAN single point with band energies (9 atoms, 162 k-points, bands at 3 k-points): 12 s on 4 vCPUs (AMD EPYC).", "Together these used 98 vCPU-minutes."]}}